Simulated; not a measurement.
{"formula": "CH10BN3", "space_group": "I4_1/amd", "property": "refractive index and optical absorption", "method": {"name": "r²SCAN+rVV10 by independent particles, moved to HSE06's gap, without excitons, local fields, phonons or spin–orbit coupling", "program": "dft", "known_error": "In our tests on three crystals of molecules or rare-gas atoms the refractive index was 6 to 9% too high, partly because their relaxed cells are denser than the measured ones."}, "notes": ["The onsets rest on HSE06's gap, which is too narrow in such crystals, and leave out excitons, which lower a real edge and so take back much of that error, or reverse it. In our two tests, that gap lay 0.3 and 0.4 eV above the measured edge of absorption.", "Coordinates of k are in the reciprocal axes of the conventional cell.", "The remaining notes are on the crystal's structure and ground state.", "In a crystal of molecules, the gap in r²SCAN+rVV10 was typically 35 to 45% narrower than by G₀W₀ in our tests."], "values": {"refractive_index_at_long_wavelengths": 1.56, "electronic_permittivity": 2.44, "refractive_index_at_589_nm": 1.58, "refractive_index_at_589_nm_by_polarisation": {"across c": 1.55, "along c": 1.63}, "birefringence_at_long_wavelengths": 0.074, "birefringence_at_589_nm": 0.079, "abbe_number": 48, "onset_of_direct_absorption_at_1_per_μm_eV": 7.1, "onset_above_band_gap_eV": 0.29, "onset_of_direct_absorption_at_10_per_μm_eV": 7.15, "direct_absorption_at_589_nm_per_μm": 0, "efficiency_of_an_ideal_solar_cell_0.5_μm_thick_by_direct_absorption_percent": 0.0}, "structure": {"origin_choice": 2, "cell": {"a": 6.504, "c": 23.873}, "sites": [["C", "8e", 0, 0.25, 0.0038], ["H", "16h", 0, 0.0603, 0.2597], ["H", "16h", 0, 0.0726, 0.6762], ["H", "16h", 0, 0.0986, 0.1363], ["H", "16h", 0, 0.1143, 0.8229], ["H", "16h", 0, 0.0946, 0.5542], ["B", "8e", 0, 0.25, 0.1669], ["N", "8e", 0, 0.25, 0.8018], ["N", "16h", 0, 0.0726, 0.7185]], "relaxed_in": "r²SCAN+rVV10", "starting_structure": "a measured one from the Crystallography Open Database"}, "ground_state": {"method": "r²SCAN+rVV10", "program": "dft", "energy_above_hull_meV_per_atom": 251, "magnetic_order": "none"}, "notes_on_the_results": {"notes": ["Every transition is moved up by 1.07 eV, which makes the least direct gap 6.85 eV, as in HSE06. The band gap in HSE06 is 6.81 eV, and without phonons nothing is absorbed between the two.", "The transition across r²SCAN+rVV10's least direct gap, at the zone-boundary point k = (0.5, 0, 0.5), is forbidden or nearly so: its Kane energy 2|p|²/m is under 0.01 eV. The first transition at that point whose mean Kane energy is 1 eV or more lies 0.29 eV higher.", "The polarisations' onsets lie close together: their spread, from where one reaches 1 per μm to where all do, is 0.04 eV.", "Up to 14 eV, the mean ε₂, smoothed by 0.1 eV, has peaks of 3.5 at 8.1 eV and 3.7 at 9.7 eV.", "The remaining notes are on the crystal's structure and ground state.", "Its volume ends 8% smaller than in the measured structure from which it began. The calculation leaves out thermal and zero-point expansion."]}, "run_times": {"this_property": ["HSE06 single point with band energies (60 atoms, 9 k-points, bands at 4 k-points): 20 s on 16 vCPUs (AMD EPYC).", "r²SCAN+rVV10 single point with independent-particle optics (60 atoms, 36 k-points, 18-point k-mesh for the optics, 203 bands, k·p interpolation between the k-points): 23 s on 16 vCPUs (AMD EPYC).", "r²SCAN+rVV10 single point with independent-particle optics (60 atoms, 36 k-points, 1 k-point for the optics, 98 empty bands): 22 s on 16 vCPUs (AMD EPYC).", "Together these used 17 vCPU-minutes."]}}